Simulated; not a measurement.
{"title": "Hydrogen abstraction by a radical, on α-cristobalite SiO₂(101) with 4.9 single silanols per nm²: first Hf(NEtMe)₄ binds at O–H and loses NEtMe as HNEtMe; and in this step the radical OH takes a hydrogen from the grafted group's NEtMe", "sort": "hydrogen abstraction by a radical", "process": "Steps of this sort occur in a plasma's half-cycle of atomic layer deposition. These molecules and this surface are one of many combinations that were calculated for comparison, and need not be a working process.", "equation": "O–Hf(NEtMe)₃* + OH → O–Hf(NEtMe)₂(NMeCHMe)* + H₂O", "notation": "A star marks what is bound to the surface. The atoms before a grafted atom count the surface's hydrogens that its ligands have taken, and it may be bonded to more. NEtMe is ethylmethylamido.", "surface": "α-cristobalite SiO₂(101) with 4.9 single silanols per nm², carrying the product of O–H* + Hf(NEtMe)₄ → O–Hf(NEtMe)₃* + HNEtMe. Its Hf atom is bonded to one O and one OH of the face's own", "molecules": ["Hf(NEtMe)₄, tetrakis(ethylmethylamido)hafnium (TEMAH)", "OH, hydroxyl radical"], "series": [{"series": "on α-cristobalite SiO₂(101) with 4.9 single silanols per nm²: first M(NEtMe)₄ binds at O–H and loses NEtMe as HNEtMe; and in this step the radical OH takes a hydrogen from the grafted group's NEtMe", "what_changes": "the central atom M", "here": "Hf"}, {"series": "on α-cristobalite SiO₂(101) with 4.9 single silanols per nm²: first HfL₄ binds at O–H and loses L as HL; and in this step the radical OH takes a hydrogen from the grafted group's L", "what_changes": "the ligand L", "here": "NEtMe"}, {"series": "on α-cristobalite SiO₂(101) with 4.9 single silanols per nm²: first Hf(NEtMe)₄ binds at O–H and loses NEtMe as HNEtMe; and in this step the radical R takes a hydrogen from the grafted group's NEtMe", "what_changes": "the radical R", "here": "OH"}], "method": {"slab": "The slab was cut from the bulk crystal, with two sheets of tetrahedra. Its lowest layers are held at the bulk's places, and their cut bonds are capped with H. Its top was annealed with the learned potential PET-MAD-S 1.6, and r²SCAN+rVV10 then chose among several forms. The cell has r²SCAN+rVV10's own lattice constants. For this record DFT relaxed all but the 40 held atoms of the slab's 148 (HfSi₃₂C₉H₃₉N₃O₆₄), in a periodic cell of 12.86 by 12.86 Å at 99° (1.63 nm²) that is 27.5 Å high.", "dft": "Plane-wave PAW DFT in our DFT code, with a cutoff of 540 eV (around which the plane waves fade out), the Γ point alone, Gaussian smearing of 0.01 eV and a dipole correction. Each gas is one molecule in a box, at the same cutoff. Structures were converged on r²SCAN+rVV10's own forces, to 0.03 eV/Å unless a doubt says otherwise, by our optimiser, in which a learned potential only chooses the next point. Each energy is then a single point with a search for lower electronic states, magnetic ones included. The values in HSE06-D3(BJ), rev-vdW-DF2, RPBE and ωB97M-V are such single points on r²SCAN+rVV10's structures, and not those methods' own minima or saddles. RPBE has no dispersion term, so can put a state that dispersion binds, as it does a large adsorbed molecule, far too high.", "search": "The radical was set down by rule at the 2 most open sites, and the path was sought in DFT from there. A wider search, with a learned potential, gave no path that DFT followed without other bonds changing. Another path, or another reaction altogether, may exist.", "zero_point_terms": "They are harmonic, from the vibrations of 10 atoms at and around the reacting bonds, with all the others held. Each is for r²SCAN+rVV10's own states, and needn't suit a method whose value is between others.", "warnings": "The optimiser's points go through the program's interface for dynamics, which can warn of a trajectory's energy whenever the search jumps to an unrelated structure. A real change of electronic state at a given structure shows against its single point, and is then listed as a doubt."}, "known_errors": ["This sort of step hasn't been checked against measurements. Where 17 of our saddles' energies from the gas were set against experiments, mostly for small molecules on silicon and metals, r²SCAN+rVV10 was off by 0.38 eV on average (70% of their mean size), and too low in 16. On the same structures the error was 0.30 eV (55%) in rev-vdW-DF2, 0.28 eV (51%) in RPBE.", "On our structures, mostly of non-metals, VASP's single points repeated 133 of r²SCAN+rVV10's barriers to 0.008 eV on average (1% of their mean size), and 159 reaction energies to 0.012 eV (1%). A finer k-mesh moved such values by under 0.01 eV on average (under 1%), and by 0.17 eV at most.", "Energies are electronic ones, extrapolated to no smearing, with no zero-point, thermal or entropy terms and no spin–orbit coupling. They hold for this slab and coverage, and the slab's size wasn't varied for this case."], "reacting_bonds": {"where_the_product's_search_began": "from a CH₂ bonded to one C and one N", "bonds_to_form": ["O149–H133"], "bonds_to_break": ["C126–H133"]}, "outcome": "No path for this step was found, so the barrier is unknown. One search ended thus: “It reacted in another way first.” The product is the lowest that a separate search with the potential found, relaxed by DFT.", "values": [{"quantity": "barrier", "definition": "No path was found.", "eV": null}, {"quantity": "reaction energy", "definition": "The energy of the products apart less that of the reactants apart. It's negative where the step releases energy.", "eV": {"r²SCAN+rVV10": -1.32, "HSE06-D3(BJ)": -1.27, "rev-vdW-DF2": -1.47, "RPBE": -1.43, "ωB97M-V": -1.21}, "agreement": "The slab's 4 methods with dispersion agree on the sign, and span 0.26 eV, or 20% of r²SCAN+rVV10's value. RPBE, without dispersion, has the same sign as r²SCAN+rVV10.", "zero_point_term_to_add_eV": {"r²SCAN+rVV10": -0.01}}], "states": {"about": "All of these are r²SCAN+rVV10's, unless a key names another method. An atom's number is its place in the cell, and a bonded neighbour is any atom within about 1.3 times the sum of the covalent radii, which at a saddle can be a mere contact. Stiff vibrations are the harmonic ones above 1300 cm⁻¹, of the atoms around the reacting bonds alone. Atoms' moments are Hirshfeld's. A slab's gap and edges are those of the whole thin slab at its k-points, surface states and underside included, so they aren't the material's own. Where a molecule has no bound empty level, its LUMO is a state of its box. The dipole is the whole cell's, and is positive where its positive end is on top.", "in_order": [{"state": "the surface before the step", "is": "a minimum", "lengths_Å": {"C126–H133": 1.1}, "bonded_neighbours_Å": {"C126": "H132 1.09, H133 1.10, N127 1.46, C125 1.52", "H133": "C126 1.10"}, "bader_charges_e": {"C126": 0.4, "H133": -0.03}, "gap_eV": {"r²SCAN+rVV10": 3.57, "HSE06-D3(BJ)": 4.36}, "band_edges_from_the_vacuum_eV": {"r²SCAN+rVV10": {"highest_filled": -4.76, "lowest_empty": -1.2}, "HSE06-D3(BJ)": {"highest_filled": -5.38, "lowest_empty": -1.02}}, "dipole_e_Å": 0.29}, {"state": "the arriving gas", "is": "a molecule of HO", "stiff_vibrations_per_cm": [3717], "bonded_neighbours_Å": {"O149": "H150 0.97"}, "bader_charges_e": {"O149": -0.56}, "moments_muB": {"molecule": 1.0, "O149": 0.96}, "homo_lumo_gap_eV": {"r²SCAN+rVV10": 2.34, "HSE06-D3(BJ)": 4.1}}, {"state": "the surface after the step", "is": "a minimum", "stiff_vibrations_per_cm": [1388, 1430, 1466, 1485, 2912, 3029, 3095, 3160], "bonded_neighbours_Å": {"C126": "H132 1.08, N127 1.38, C125 1.49"}, "bader_charges_e": {"C126": 0.37}, "moments_muB": {"cell": 1.0, "C126": 0.49, "Hf112": 0.12, "N127": 0.12}, "gap_eV": {"r²SCAN+rVV10": 1.59, "HSE06-D3(BJ)": 2.17}, "band_edges_from_the_vacuum_eV": {"r²SCAN+rVV10": {"highest_filled": -2.8, "lowest_empty": -1.21}, "HSE06-D3(BJ)": {"highest_filled": -3.2, "lowest_empty": -1.03}}, "dipole_e_Å": 0.39}, {"state": "the leaving gas", "is": "a molecule of H₂O", "lengths_Å": {"O149–H133": 0.96}, "stiff_vibrations_per_cm": [1642, 3812, 3914], "bonded_neighbours_Å": {"H133": "O149 0.96", "O149": "H133 0.96, H150 0.96"}, "bader_charges_e": {"H133": 0.57, "O149": -1.13}, "homo_lumo_gap_eV": {"r²SCAN+rVV10": 7.22, "HSE06-D3(BJ)": 7.97}}]}, "structures": {"about": "Positions in Å of the reacting groups and the atoms that hold them, with the vacuum along +z. The slab is periodic in its plane, so two bonded atoms may be printed a cell apart. The minima and saddles are r²SCAN+rVV10's.", "the surface before the step": "C125 -1.52 11.07 15.73; C126 -0.51 12.18 16.02; N127 0.74 11.72 16.61; H132 -0.27 12.68 15.07; H133 -0.97 12.94 16.67", "the surface after the step": "C125 -1.96 11.74 16.18; C126 -0.60 12.12 15.70; N127 0.56 11.81 16.38; H132 -0.46 12.29 14.64"}, "run_times": ["search for the lowest product with the learned potential PET-MAD and D3(BJ), 2 runs (150 to 161 atoms): 1,077 to 1,617 s each on 16 vCPUs (AMD EPYC).", "first guesses at the step's saddles with the learned potential PET-MAD and D3(BJ) (161 atoms): 890 s on 16 vCPUs (AMD EPYC).", "relaxations with a learned potential, and not DFT (148 atoms): 71 s on one shared H100.", "checks of the proposed structures with the learned potential PET-MAD and D3(BJ) (161 atoms): 67 s on 8 vCPUs (Intel Xeon).", "r²SCAN+rVV10 relaxation in our DFT code, with the learned potential PET-MAD choosing the steps, 12 runs (112 to 148 atoms): 32 to 513 s each on 16 vCPUs (AMD EPYC, Intel Xeon).", "r²SCAN+rVV10 single point in our DFT code, with a search for lower electronic states, 15 runs (112 to 150 atoms): 43 to 196 s each on 16 vCPUs (AMD EPYC, Intel Xeon).", "r²SCAN+rVV10 relaxation of a molecule in our DFT code, with the learned potential PET-MAD choosing the steps (49 atoms): 60 s on 16 vCPUs (AMD EPYC).", "r²SCAN+rVV10 single point of a molecule in our DFT code, with a search for lower electronic states (49 atoms): 68 s on 16 vCPUs (AMD EPYC).", "r²SCAN+rVV10 relaxation of a molecule in our DFT code, with the learned potential PET-MAD choosing the steps, 3 runs (2 to 3 atoms): 24 to 30 s each on 8 vCPUs (AMD EPYC, Intel Xeon).", "r²SCAN+rVV10 single point of a molecule in our DFT code, with a search for lower electronic states, 3 runs (2 to 3 atoms): 20 to 26 s each on 8 vCPUs (AMD EPYC, Intel Xeon).", "r²SCAN+rVV10 search for saddles and their ends in our DFT code, with the learned potential PET-MAD choosing the steps, 2 runs (150 atoms): 3,937 to 5,740 s each on 16 vCPUs (AMD EPYC).", "rev-vdW-DF2 single point of a molecule in our DFT code, with a search for lower electronic states, 3 runs (2 to 3 atoms): 15 to 50 s each on 8 vCPUs (AMD EPYC, Intel Xeon).", "RPBE single point of a molecule in our DFT code, with a search for lower electronic states, 3 runs (2 to 3 atoms): 9 to 10 s each on 8 vCPUs (AMD EPYC, Intel Xeon).", "HSE06-D3(BJ) single point of a molecule in our DFT code, with a search for lower electronic states, 3 runs (2 to 3 atoms): 11 to 49 s each on 8 vCPUs (AMD EPYC, Intel Xeon).", "ωB97M-V single point of a molecule in our DFT code, with a search for lower electronic states, 2 runs (2 to 3 atoms): 33 to 80 s each on 8 vCPUs (AMD EPYC, Intel Xeon).", "rev-vdW-DF2 single point in our DFT code, with a search for lower electronic states, 3 runs (147 to 148 atoms): 75 to 107 s each on 16 vCPUs (AMD EPYC).", "RPBE single point in our DFT code, with a search for lower electronic states, 3 runs (147 to 148 atoms): 64 to 82 s each on 16 vCPUs (AMD EPYC, Intel Xeon).", "HSE06-D3(BJ) single point in our DFT code, with a search for lower electronic states, 3 runs (147 to 148 atoms): 18 to 21 s each on one H200.", "ωB97M-V single point in our DFT code, with a search for lower electronic states, 3 runs (147 to 148 atoms): 35 to 40 s each on one H200.", "r²SCAN+rVV10 force constants by finite differences in our DFT code, 7 runs (147 to 150 atoms): 524 to 1,336 s each on 16 vCPUs (AMD EPYC).", "r²SCAN+rVV10 force constants by finite differences in our DFT code, 3 runs (2 to 3 atoms): 44 to 64 s each on 8 vCPUs (AMD EPYC, Intel Xeon).", "search for the step's paths with the learned potential PET-MAD and D3(BJ) (150 atoms): 9,068 s on 16 vCPUs (AMD EPYC).", "rev-vdW-DF2 single points on 4 structures in our DFT code, with a search for lower electronic states (150 atoms): 478 s on 16 vCPUs (AMD EPYC).", "RPBE single points on 4 structures in our DFT code, with a search for lower electronic states (150 atoms): 310 s on 16 vCPUs (AMD EPYC).", "HSE06-D3(BJ) single points on 4 structures in our DFT code, with a search for lower electronic states (150 atoms): 57 s on one H200."]}